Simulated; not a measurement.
{"formula": "Ag2Sb2S5", "space_group": "P-1", "property": "Mössbauer parameters", "of": {"nucleus": "121Sb"}, "method": {"name": "r²SCAN", "program": "dft", "known_error": "In our tests its isomer shifts missed 16 measured ones by 0.5 mm/s on average, and its quadrupole couplings missed 83 measured ones of various elements, three of them Sb's, by 10% in the median."}, "notes": ["The parameters are for atoms at rest. Velocities are for the γ ray of 37.13 keV. The coupling is eQVzz, for the ground level's tabulated quadrupole moment Q of −543 mb (Stone, IAEA, INDC(NDS)-0833, 2021).", "The isomer shift is against InSb, from the density at the nucleus by a straight line that is fitted to the measured shifts of 16 sites. In our tests that line put InSb itself at +0.47 mm/s, and not at zero. How well it ranks similar crystals hasn't been tested.", "Spin–orbit coupling is left out, which can move the gradients at and beside Sb. In our tests it moved some heavy elements' by next to nothing, and Bi's in Bi₂Se₃ by over half.", "The remaining notes are on the crystal's structure and ground state.", "r²SCAN puts Cu's and Ag's filled d levels too high, so such a compound's gap is typically 0.6 to 1.1 eV too narrow, and can close."], "values": {"sites": {"Sb": {"isomer_shift_mm_per_s": -6.14, "quadrupole_coupling_mm_per_s": 7.96, "Vzz_1e21_V_per_m2": -18.2, "asymmetry": 0.2, "Vzz_axis": "at 27° to its shortest bond (to S)"}}}, "structure": {"cell": {"a": 4.343, "b": 7.182, "c": 8.009, "alpha": 107.71, "beta": 100.53, "gamma": 104.02}, "sites": [["Ag", "2i", 0.48, 0.062, 0.8281], ["Sb", "2i", 0.167, 0.3876, 0.2743], ["S", "1a", 0, 0, 0], ["S", "2i", 0.4615, 0.7437, 0.5547], ["S", "2i", 0.4261, 0.4119, 0.8597]], "relaxed_in": "r²SCAN", "starting_structure": "a calculated one from the Alexandria database"}, "ground_state": {"method": "r²SCAN", "program": "dft", "energy_above_hull_meV_per_atom": 100, "magnetic_order": "none"}, "notes_on_the_results": {"notes": ["By Löwdin's projections, Sb's valence shell holds 1.87 s and 2.39 p electrons, of which the p orbital along the axis of Vzz holds 0.88 electrons, and the two across it 0.75 each on average. These counts move charge from anions to cations, so they compare only between sites with like neighbours, and to about 0.03 electron. In our tests an imbalance of under 0.2 electron followed the gradient poorly. In a few test crystals an s electron was worth about −19 mm/s of shift, and a p electron +1."]}, "run_times": {"this_property": ["r²SCAN single point with electric field gradients (9 atoms, 200 k-points): 8 s on 16 vCPUs (AMD EPYC).", "r²SCAN single point (9 atoms, 200 k-points): 10 s on 16 vCPUs (AMD EPYC).", "Together these used 4.8 vCPU-minutes."]}}